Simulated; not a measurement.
{"series": "Single impacts of O at 5 eV on bare W(110), along the normal", "what_changes": "the aim", "about": "These values are gathered from the members' own records, and the series may have further members that aren't given here. A pair of members is compared in the methods that have both. The methods disagree on it if two put it in opposite orders, each by more than any stated margin, and it's otherwise too close to tell if one is within that margin. Signs are counted likewise. A percentage is null where the mean size is within the margin. Agreement between methods doesn't show that they're right.", "quantities": [{"quantity": "the share of its energy that the projectile takes away, in %", "methods_and_checks": ["Each value is from one trajectory of a neutral atom into a slab at rest, by Born–Oppenheimer dynamics in VASP in the functional that is named. It hasn't been checked against measurements. The periodic cells are small, which can change what leaves and the damage. Such cells were tested against much larger ones with Ar, on a learned potential. Where either cell lost an atom off its top, both lost as many in about 70%. The counts of broken bonds differed by 28% of their mean. Bonds are judged by distance."], "members": [{"member": "a point 0.1 Å from the highest W atom", "note": "In r²SCAN: The O is reflected, and keeps 4.19 eV (83.8% of its energy). Nothing else leaves within 110 fs. No bond is left broken or new. Its own record lists a doubt.", "r²SCAN": 83.8}, {"member": "point 1 of an evenly scattered sequence", "note": "Nothing else leaves within 225 fs. No bond is left broken or new. Its own record lists a doubt."}]}, {"quantity": "the projectile's greatest depth beneath the host's highest atom, in Å", "methods_and_checks": ["Each value is from one trajectory of a neutral atom into a slab at rest, by Born–Oppenheimer dynamics in VASP in the functional that is named. It hasn't been checked against measurements."], "members": [{"member": "a point 0.1 Å from the highest W atom", "note": "Its own record lists a doubt.", "r²SCAN": -1.34}, {"member": "point 1 of an evenly scattered sequence", "note": "Its own record lists a doubt.", "r²SCAN": -1.01}]}, {"quantity": "the greatest kinetic energy of any of the slab's atoms, in eV", "methods_and_checks": ["Each value is from one trajectory of a neutral atom into a slab at rest, by Born–Oppenheimer dynamics in VASP in the functional that is named. It hasn't been checked against measurements."], "members": [{"member": "a point 0.1 Å from the highest W atom", "note": "Its own record lists a doubt.", "r²SCAN": 1.27}, {"member": "point 1 of an evenly scattered sequence", "note": "Its own record lists a doubt.", "r²SCAN": 1.19}]}, {"quantity": "the potential energy at the step with the greatest force on the projectile, in eV", "methods_and_checks": ["Single points in VASP on structures from one r²SCAN trajectory for each member, counted from the slab at rest and the projectile far away. All the methods share those structures, and what an impact leaves is partly chance, so their agreement doesn't make a jump between members a trend. No such energy has been checked against a measurement."], "members": [{"member": "a point 0.1 Å from the highest W atom", "note": "Its own record lists a doubt.", "r²SCAN": 4.78, "r²SCAN+rVV10": 4.7, "PBEsol": 4.12, "RPBE": 5.43}, {"member": "point 1 of an evenly scattered sequence", "note": "Its own record lists a doubt.", "r²SCAN": 1.12, "r²SCAN+rVV10": 1.02, "PBEsol": 0.47, "RPBE": 1.83}], "agreement": {"margin": 0.2, "all methods": {"on_each_member's_sign": {"agree": 2, "disagree": 0}, "on_each_pair's_order": {"agree": 1, "disagree": 0}}, "r²SCAN+rVV10 against r²SCAN": {"on_each_member's_sign": {"agree": 2, "disagree": 0}, "on_each_pair's_order": {"agree": 1, "disagree": 0}, "mean_difference": -0.09, "mean_absolute_difference_as_percent_of_the_mean_size": 3.1, "mean_absolute_difference_in_changes_between_members_as_percent_of_their_mean_size": 0.5}, "PBEsol against r²SCAN": {"on_each_member's_sign": {"agree": 2, "disagree": 0}, "on_each_pair's_order": {"agree": 1, "disagree": 0}, "mean_difference": -0.655, "mean_absolute_difference_as_percent_of_the_mean_size": 22.2, "mean_absolute_difference_in_changes_between_members_as_percent_of_their_mean_size": 0.3}, "RPBE against r²SCAN": {"on_each_member's_sign": {"agree": 2, "disagree": 0}, "on_each_pair's_order": {"agree": 1, "disagree": 0}, "mean_difference": 0.68, "mean_absolute_difference_as_percent_of_the_mean_size": 23.1, "mean_absolute_difference_in_changes_between_members_as_percent_of_their_mean_size": 1.6}}}]}